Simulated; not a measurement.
{"formula": "NiPtPoO6", "space_group": "P4_2nm", "property": "band gap", "method": {"name": "HSE06, without phonons or spin–orbit coupling", "program": "dft", "known_error": "In our tests on 44 magnetic insulators of 3d metals, HSE06 missed the measured gap, mostly an edge of absorption, by 0.7 eV on average, and was usually too wide."}, "notes": ["Whether the gap is direct is judged in the zone of the magnetic cell, which is twice as large as the crystal's primitive cell and folds its bands.", "Spin–orbit coupling, which is left out, may narrow or close this gap.", "In our tests on 27 insulators with polonium, it took 0.7 eV off the gap in the median, and up to 1.5.", "HSE06 can hold up moments and open a false gap in a compound that is really a metal, as many with one d electron or a mixed valence are.", "HSE06 with spin–orbit coupling isn't set up here for magnets.", "The remaining notes are on the crystal's structure and ground state.", "Nearly all the compounds of Po from which the hull is built are copies of like elements' compounds, so a missing competing phase is likelier than usual.", "r²SCAN+U can choose the wrong magnetic order, or give one to a crystal that really has none."], "caution": "The crystal's structure or ground state is in some doubt; see the notes after the results.", "structure": {"cell": {"a": 4.676, "c": 9.525}, "sites": [["Ni", "2a", 0, 0, 0], ["Pt", "2a", 0, 0, 0.335], ["Po", "2a", 0, 0, 0.6695], ["O", "4c", 0.1988, 0.1988, 0.8393], ["O", "4c", 0.1942, 0.1942, 0.4946], ["O", "4c", 0.1843, 0.1843, 0.1688]], "relaxed_in": "r²SCAN+U (U = 2.4 eV on Ni)", "starting_structure": "a guess, made by putting other elements into another crystal's structure, with its cell estimated from like compounds, by learned potentials and a fit to DFT's volumes"}, "values": {"band_gap_eV": 0.68, "gap_type": "indirect, but nearly direct", "least_direct_gap_eV": 0.69, "band_gap_with_spin_orbit_eV": null, "sizes_of_the_largest_moments_within_atomic_spheres_μB": {"Ni": 1.67}}, "ground_state": {"method": "r²SCAN+U", "program": "dft", "energy_above_hull_meV_per_atom": 20, "band_gap_eV": 0.0, "band_gap_with_spin_orbit_eV": 0.0, "magnetic_order": "antiferromagnetic"}, "notes_on_the_results": {"notes": ["The structure was relaxed as a metal's, since r²SCAN+U leaves it no gap.", "The remaining notes are on the crystal's structure and ground state.", "The crystal comes out as a metal with its U, which suits insulators: a U favours moments, and an order of charges or orbitals that would open a gap can be missed.", "Spin–orbit coupling takes the ground state's density of states at the Fermi level from 0.13 to 0.23 per eV per atom."]}, "run_times": {"this_property": ["HSE06 single point with band energies, 3 runs (36 atoms, 32 k-points, spin-polarised): from 3.3 min (bands at 5 k-points) to 7.8 min (bands at 4 k-points) on 32 vCPUs (Intel Xeon), summing to 16 min.", "PBEsol+U single point, 2 runs (36 atoms, 6 k-points, spin-polarised): 37 to 38 s each on 4 vCPUs (Intel Xeon).", "PBEsol+U search for the lowest filling of the orbitals (36 atoms, 6 k-points, spin-polarised, light settings): 73 s on 4 vCPUs (Intel Xeon).", "Together these used 8.8 vCPU-hours."]}}